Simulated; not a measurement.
{"property": "migration barrier of a dopant or an impurity", "host": "WS2", "host_structure": "bulk 2H", "guest": "Ta", "defect": "interstitial Ta", "charge": 0, "unpaired_electrons": 5, "choice_of_charge": "A rough first look in r²SCAN tried the charges +4, +3, +2, +1 and 0. This one was taken as the lowest of those over part of the gap. It needn't be the stable one at a given Fermi level.", "definition": "The highest point of the lowest path that was found on which the guest can travel without end in at least one direction, counted from the defect's lowest form (a form is a relaxed local minimum), at a fixed charge and spin. As for diffusion in equilibrium, the path needn't pass through that form, though a guest that starts there has to get out of it first. The guest may take a host atom's site while that atom stays beside it (within 3.3 Å for the lowest form, unless the path has a lower one, and about 4.7 Å on the way, or 0.3 Å more in the larger cell). It leaves out the energy to form the defect, and any trapping at others.", "method": "Plane-wave PAW DFT in our DFT code, on the host's measured lattice (Schutte et al., 1987, doi:10.1016/0022-4596(87)90057-0), with the supercell fixed and all atoms free, but for one far atom in each layer, whose two coordinates along the layer were fixed to keep the layers in register. Forms were relaxed from many starts and joined by climbing-image elastic bands, in r²SCAN at 420 eV, in 72 sites with one mean-value k-point. The search then went on from its low forms and hops in 192 sites with one mean-value k-point. In all it took 436 relaxations and 389 bands in r²SCAN. r²SCAN's barrier is from single points on the deciding structures, at 520 eV with 2×2×2 k-points. HSE06's adds to each of those the change from r²SCAN to HSE06 in the 72-site cell, where both relaxed the forms and the bands. HSE06 had no search of its own. The number of unpaired electrons was held, and a path on which it changes could be lower. There is no zero-point, thermal, spin–orbit or added dispersion term.", "known_errors": "Against measured barriers of interstitials, r²SCAN missed 13 in covalent semiconductors, mostly silicon, by 0.11 eV on average (at worst 0.75 too low); 5 of H, Li and He in TiO₂, SnO₂ and In₂O₃ by 0.42 eV on average (at worst 1.15 too low); and 10 loosely measured ones, most in nitrides, by 0.43 eV on average (at worst 1.15 too low). HSE06 did about as well. None was of a halogen or in HfO₂, ZrO₂ or Al₂O₃, and a measured barrier can include trapping or be along a harder direction. The search can miss a lower form or path. A second one, with other random starts and twice the effort, moved 3 of 97 barriers by over 0.1 eV. VASP, on the same structures, came within 0.02 eV of 18 r²SCAN barriers of closed-shell defects in hosts with a gap, on average, and 0.11 at worst.", "doubts": ["Some of these results are doubtful; see the notes after them."], "migration_barrier_eV": {"r2SCAN": 1.91, "HSE06": 2.25}, "r2SCAN_barrier_is_for_travel": "within the (0 0 1) plane", "directions": {"about": "These are r²SCAN's as relaxed, and those by extent count from form A. Directions and planes are in the conventional cell, and stand for their equivalents, which together may span more dimensions than one path does. All but the lowest had a lighter search, and so are upper bounds.", "r2SCAN_barriers_by_extent_of_travel_eV": {"within the (0 0 1) plane": 1.91, "in all three dimensions": 3.21}, "if_it_never_rests_on_a_host_site": {"r2SCAN_barrier_eV": 0.77, "from_a_form_whose_r2SCAN_energy_is_eV": 1.14, "which_is": "Ta between the sites. Nearest to the guest are 4 S at 2.28 to 2.31 Å."}}, "path": {"about": "Structures and energies here are r²SCAN's as relaxed, before the final single points, and energies count from form A. A letter stands for all of a form's copies by symmetry, and a hop may be taken either way. Up to five of the lowest forms are listed, with those on the path. Other atoms than those named may lie well off their sites.", "forms": {"A": {"r2SCAN_energy_eV": 0.0, "is": "Ta on a site of W, with a displaced W atom 2.9 Å from it. Nearest to the guest are 6 S at 2.42 to 2.53 Å and 1 W at 2.90 Å."}, "B": {"r2SCAN_energy_eV": 1.14, "is": "Ta between the sites. Nearest to the guest are 4 S at 2.28 to 2.31 Å."}, "C": {"r2SCAN_energy_eV": 1.23, "is": "Ta between the sites. Nearest to the guest are 6 S at 2.43 to 2.49 Å."}, "D": {"r2SCAN_energy_eV": 3.15, "is": "Ta between the sites. Nearest to the guest are 3 S at 2.29 Å, 1 W at 2.62 Å and 1 S at 2.74 Å."}, "E": {"r2SCAN_energy_eV": 3.18, "is": "Ta 0.9 Å from a site of W, with a displaced W atom 2.6 Å from it. Nearest to the guest are 3 S at 2.30 Å and 1 W at 2.56 Å."}}, "hops": [{"hop": 1, "between": ["B", "C"], "largest_moves": "Ta by 1.8 Å", "r2SCAN_energies_along_it_eV": [1.14, 1.26, 1.91, 1.3, 1.25], "is_the_highest": true, "its_moments_or_occupations_change_on_the_way": true}], "a_sequence_of_hops_that_repeats": [1, 1], "at_the_highest_saddle": "Nearest to the guest are 3 S at 2.28 to 2.29 Å.", "r2SCAN_top_of_the_lowest_path_found_that_passes_through_A_as_relaxed_eV": 3.21}, "other_spins_with_energies_over_this_lowest_form": [{"unpaired_electrons": 1, "lowest_form_eV": {"r2SCAN": 0.14, "HSE06": 0.3}, "top_of_its_path_eV": {"r2SCAN": 1.19, "HSE06": 1.63}}, {"unpaired_electrons": 3, "lowest_form_eV": {"r2SCAN": 0.2, "HSE06": 0.31}, "top_of_its_path_eV": {"r2SCAN": 1.25, "HSE06": 1.65}}], "r2SCAN_as_relaxed_by_sites_in_the_supercell_eV": {"72": 1.83, "192": 1.91, "72, for the larger cell's form and saddle": 1.83}, "structures": {"about": "The cells are the host's measured ones. The atoms are those within 4.5 Å of the guest, in Å from it, as r²SCAN relaxed them. The saddle needn't lie beside the lowest form.", "space_group": "P6_3/mmc (194)", "conventional_cell_ang": [[3.153, 0.0, 0.0], [-1.577, 2.731, 0.0], [0.0, 0.0, 12.323]], "supercell_ang": [[12.612, 0.0, 0.0], [-6.306, 10.922, 0.0], [0.0, 0.0, 24.646]], "lowest_form": ["Ta 0.00 0.00 0.00", "S 1.62 0.93 -1.53", "S -1.62 0.93 -1.53", "S 0.00 -1.87 -1.53", "S 1.68 0.97 1.62", "S 0.00 -1.94 1.62", "S -1.68 0.97 1.62", "W 0.00 0.00 2.90", "W -1.61 -2.75 0.05", "W -3.18 -0.02 0.05", "W -1.58 2.77 0.05", "W 1.61 -2.75 0.05", "W 1.58 2.77 0.05", "W 3.19 -0.02 0.05", "S 0.00 3.67 -1.51", "S 3.18 -1.83 -1.51", "S -3.18 -1.83 -1.51", "S 0.00 3.64 1.64", "S 3.15 -1.82 1.63", "S -3.15 -1.82 1.63", "S 0.00 0.00 -4.46"], "highest_saddle": ["Ta 0.00 0.00 0.00", "S -1.00 1.47 1.43", "S 0.78 -1.60 1.43", "S 0.93 0.54 -2.03", "S -0.72 -2.16 -1.77", "S -2.23 0.46 -1.77", "S 2.24 1.29 1.33", "S -2.35 -1.35 1.40", "W 0.68 0.39 2.96", "S 2.40 -2.23 -1.82", "S -0.73 3.20 -1.82", "W 0.85 -1.36 -3.44", "W -0.76 1.42 -3.44", "W -0.85 -2.34 3.02", "W -2.45 0.44 3.02", "W -2.31 -1.33 -3.37", "S 3.91 -1.40 1.37", "S 0.74 4.09 1.37", "S 3.99 0.50 -1.82", "S 2.42 3.21 -1.83", "S -0.83 -4.13 1.41", "S -3.99 1.35 1.41", "W 2.39 -2.32 2.99", "W -0.82 3.23 2.99"]}, "notes_on_the_results": {"doubts": ["If the spin changes on the way, to 1 unpaired electrons, the barrier in r²SCAN could be as low as 1.19 eV. The crossing between the spins wasn't calculated.", "If the spin changes on the way, to 1 unpaired electrons, the barrier in HSE06 could be as low as 1.63 eV. The crossing between the spins wasn't calculated.", "If the spin changes on the way, to 3 unpaired electrons, the barrier in r²SCAN could be as low as 1.25 eV. The crossing between the spins wasn't calculated.", "If the spin changes on the way, to 3 unpaired electrons, the barrier in HSE06 could be as low as 1.65 eV. The crossing between the spins wasn't calculated."]}, "warnings_in_any_run_including_those_set_aside": {"cutoff_below_recommended": "The cutoff of 420 eV is below the recommended 500 eV.", "lost_moment": "An atom or the cell lost its initial magnetic moment.", "changed_spin": "The magnetic moment of an atom or the cell changed by 0.3 Bohr magnetons between two SCF runs.", "changed_orbitals": "An atom's p, d or f electrons moved to other orbitals or atoms between two SCF runs.", "neb_electronic_states": "The barrier may be based on energies from two different electronic states.", "neb_end_point": "The last end point has a residual force of 0.0639 eV/Å, so the barrier from this end point is underestimated.", "barrier_in_doubt": "The path is highest at an end point, so it has no barrier, to the accuracy of force_tolerance.", "gap_may_close": "The band gap may be spurious or overestimated because this calculation uses exact exchange with too few k-points."}, "run_times": ["a first look at one charge, with several r²SCAN relaxations side by side, in our DFT code (73 atoms): 856 s on 16 vCPUs (AMD EPYC).", "a stretch of the search, which is many r²SCAN relaxations and elastic bands, in our DFT code, 20 runs (73 atoms): 2,238 to 8,619 s each on 16 vCPUs (AMD EPYC).", "r²SCAN single point, in our DFT code, 9 runs (73 atoms): 17 to 31 s each on 16 vCPUs (AMD EPYC).", "a stretch of the search, which is many r²SCAN relaxations and elastic bands, in our DFT code, 12 runs (193 atoms): 2,186 to 8,247 s each on 32 vCPUs (AMD EPYC, Intel Xeon).", "r²SCAN single point, at the higher cutoff and on the finer mesh, in our DFT code, 12 runs (193 atoms): 457 to 890 s each on 16 vCPUs (AMD EPYC).", "relaxations in r²SCAN and then in HSE06, in our DFT code, 3 runs (73 atoms): 317 to 386 s each on 16 vCPUs (AMD EPYC, Intel Xeon).", "elastic bands in r²SCAN and then in HSE06, with their ends' relaxations, in our DFT code, 9 runs (73 atoms): 996 to 5,575 s each on 16 vCPUs (AMD EPYC, Intel Xeon).", "HSE06 single point, in our DFT code, 3 runs (73 atoms): 135 to 175 s each on 16 vCPUs (AMD EPYC)."]}